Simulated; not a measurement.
{"material": "Cu(111) on BaSO₄(001) (baryte structure)", "family": "metal films on oxides and halides", "design": {"metal": "Cu(111)", "substrate": "BaSO4(001)"}, "interface": "Cu(111) on BaSO₄(001) (baryte structure)", "metal_structure": "fcc", "model": "A clean film on a clean face, at 0 K. It is strained to a common cell with at least six of its atoms to a layer, and never to a smaller one or a multiple of that, even where the two lattices match, so it usually meets the face at many different sites. The work of adhesion is the work to part them, or twice the metal's surface energy if that is less. The contact angle follows from it by the Young–Dupré equation.", "method": "r²SCAN+rVV10 with PAW at 450 eV, in the DFT code. The learned potential PET-MAD searched for the face's reconstruction and the film's placing, and DFT relaxed the lowest that it found, with the ceramic's lower half held and the film's outer layers rigid. There is no dipole correction. Each material's crystal and surface energy, and an insulator's band edges, were calculated once beforehand, and aren't among this design's timed runs.", "check_against_measurements": {"summary": "The work of adhesion was compared with published wetting, mostly read at second hand (Harding 1970, Ogino 1973, Li 1992, Gladkikh 2015, and others). Nearly all is of liquid drops, whose works were divided by 0.78, the median ratio of the liquids' measured tensions to the calculated surface energies. On 46 pairs, changes were 0.73 J/m² off, against 0.84 for predicting none, but changes of substrate alone were no better than predicting none, and Fe, Co and Ni on silica came out about 1 J/m² too low. So the least change is supported only for a change of metal. A single contact angle, fitted to all pairs, does better, at 0.60. Pairs that reacted in the laboratory were left out, though some are allowed here, such as Ti on MgO. The angle was not scored, and the height and the barrier are unchecked. Three pairs that were found later, on Y₂O₃ and BaTiO₃, were missed by 0.4 to 0.6 J/m², and leave those figures nearly as they are. Only 16 of the listed crystals were compared, so the rest are unchecked, as are films of Sb, Bi and compounds.", "properties": {"work of adhesion": {"bar": "missed, with an error in a change of 0.73 J/m² where at most 0.45 was allowed, and 73% of signs right where 80% were needed", "least_change_taken_as_resolved": "0.8 J/m²"}}, "failed": {"a work of adhesion's change between two substrates": "an error in a change of 0.68 J/m², against a bar of 0.45 and 0.60 for predicting no change"}}, "known_limit": "The work to part is the strained film's, while the metal's surface energy is the unstrained one. The contact angle, the cap on the work of adhesion and any interface energy therefore mix the two, and may be biased where the strain changes the film's area by over 5%, as it does in this cell. The size of that bias wasn't calculated.", "work_of_adhesion_J_per_m2": 0.44, "work_to_part_J_per_m2": 0.44, "work_to_part_before_sides_relax_J_per_m2": 0.48, "work_to_part_by_PET_MAD_J_per_m2": 0.25, "given_back_as_sides_relax_J_per_m2": {"film": 0.02, "ceramic": 0.02}, "contact_angle_degrees": 140, "metal_surface_energy_J_per_m2": 1.85, "ceramic_surface_energy_mean_of_both_faces_J_per_m2": 0.53, "first_layer_above_highest_ceramic_atom_angstrom": 2.31, "first_layer_to_nearest_ceramic_atom": {"Cu–O": {"least_angstrom": 2.26, "mean_angstrom": 3.16, "film_atoms": 19, "film_atoms_near_the_least": 3, "near_means_within_angstrom": 0.35}, "Cu–Ba": {"least_angstrom": 3.31, "mean_angstrom": 4.17, "film_atoms": 19, "film_atoms_near_the_least": 3, "near_means_within_angstrom": 0.35}, "Cu–S": {"least_angstrom": 3.34, "mean_angstrom": 4.14, "film_atoms": 19, "film_atoms_near_the_least": 4, "near_means_within_angstrom": 0.35}}, "in_the_top_angstrom_of_a_cell_of_the_bare_face": "3 O, 1 Ba and 1 S", "area_angstrom2": 95.7, "film_principal_strains": [-0.0145, -0.0691], "angle_as_laid_between_film_shortest_in_plane_bond_and_face_shortest_repeat_degrees": 22.2, "k_mesh": [3, 3, 1], "electron_barrier_with_HSE06_edges_eV": 4.34, "ceramic_HSE06_gap_on_its_mesh_eV": 8.26, "barrier_range_over_the_middle_atoms_eV": 0.13, "barrier_definition": "The bulk's HSE06 conduction edge, lined up on the electrostatic potential at the slab's middle atoms, less the slab's r²SCAN+rVV10 Fermi level. The range is the span of those atoms' line-ups. That span is between single sites of a thin, relaxed slab, and isn't the mean's error. In 173 test designs the innermost atoms alone moved the mean by at most about 0.25 eV.", "bulk_HSE06_and_r2SCAN_edges_seconds_on_16_CPUs": 94, "crystals": ["BaSO₄ is indexed in Pnma, with a = 8.848 Å, b = 5.408 Å, c = 7.126 Å, as DFT relaxed it. It started from the Crystallography Open Database's entry 8107510, which PET-MAD relaxed first."], "structure_relaxed_by_PET_MAD": {"cell_angstrom": [[-8.848, 5.408, 0.0], [-8.848, -5.408, 0.0], [0.0, 0.0, 33.135]], "elements": ["O", "O", "O", "O", "Ba", "Ba", "O", "O", "O", "O", "S", "S", "S", "S", "O", "O", "O", "O", "Ba", "Ba", "O", "O", "O", "O", "O", "O", "O", "O", "Ba", "Ba", "O", "O", "O", "O", "S", "S", "S", "S", "O", "O", "O", "O", "Ba", "Ba", "O", "O", "O", "O", "O", "O", "O", "O", "Ba", "Ba", "O", "O", "O", "O", "S", "S", "S", "S", "O", "O", "O", "O", "Ba", "Ba", "O", "O", "O", "O", "O", "O", "O", "O", "Ba", "Ba", "O", "O", "O", "O", "S", "S", "S", "S", "O", "O", "O", "O", "Ba", "Ba", "O", "O", "O", "O", "Cu", "Cu", "Cu", "Cu", "Cu", "Cu", "Cu", "Cu", "Cu", "Cu", "Cu", "Cu", "Cu", "Cu", "Cu", "Cu", "Cu", "Cu", "Cu", "Cu", "Cu", "Cu", "Cu", "Cu", "Cu", "Cu", "Cu", "Cu", "Cu", "Cu", "Cu", "Cu", "Cu", "Cu", "Cu", "Cu", "Cu", "Cu", "Cu", "Cu", "Cu", "Cu", "Cu", "Cu", "Cu", "Cu", "Cu", "Cu", "Cu", "Cu", "Cu", "Cu", "Cu", "Cu", "Cu", "Cu", "Cu", "Cu", "Cu", "Cu", "Cu", "Cu", "Cu", "Cu", "Cu", "Cu", "Cu", "Cu", "Cu", "Cu", "Cu", "Cu", "Cu", "Cu", "Cu", "Cu"], "positions_angstrom": [[-7.122, 1.111, 5.5], [-7.122, -4.297, 5.5], [-9.556, -4.53, 5.826], [-9.556, 0.878, 5.826], [-14.875, -1.533, 6.414], [-6.027, -1.533, 6.414], [-3.839, 0.068, 6.521], [-12.686, 0.068, 6.521], [-12.533, -2.902, 6.386], [-12.533, 2.506, 6.386], [-8.257, 1.113, 6.445], [-8.257, -4.295, 6.445], [-3.863, 1.338, 7.285], [-12.711, 1.338, 7.285], [-8.02, 0.027, 7.463], [-16.868, 0.027, 7.463], [-8.248, 2.423, 7.187], [-8.248, -2.985, 7.187], [-10.506, -1.332, 7.543], [-10.506, 4.076, 7.543], [-5.173, 1.474, 7.966], [-14.021, 1.474, 7.966], [-2.744, 1.321, 8.265], [-11.592, 1.321, 8.265], [-14.942, -1.347, 9.077], [-6.094, -1.347, 9.077], [-12.517, -1.388, 9.445], [-3.669, -1.388, 9.445], [-7.23, 1.331, 9.808], [-7.23, -4.077, 9.808], [-9.586, -0.136, 10.01], [-0.738, -0.136, 10.01], [-9.555, -2.539, 10.0], [-9.555, 2.868, 10.0], [-13.844, -1.364, 10.074], [-4.996, -1.364, 10.074], [-9.422, -1.339, 10.877], [-9.422, 4.069, 10.877], [-13.977, -0.153, 10.929], [-5.129, -0.153, 10.929], [-5.162, 2.846, 10.94], [-5.162, -2.562, 10.94], [-2.798, 1.37, 11.076], [-11.646, 1.37, 11.076], [-8.092, 4.083, 11.498], [-8.092, -1.325, 11.498], [-10.514, -1.352, 11.875], [-10.514, 4.056, 11.875], [-7.234, 1.379, 12.725], [-7.211, -4.03, 12.663], [-9.637, -4.057, 13.041], [-9.659, 1.352, 13.104], [-14.941, -1.332, 13.393], [-6.099, -1.355, 13.383], [-3.783, 0.164, 13.596], [-12.578, 0.171, 13.634], [-12.609, -2.83, 13.597], [-12.573, 2.584, 13.636], [-8.326, 1.364, 13.719], [-8.304, -4.043, 13.658], [-3.865, 1.372, 14.458], [-12.71, 1.377, 14.494], [-8.167, 0.157, 14.592], [-16.993, 0.161, 14.528], [-8.191, 2.564, 14.606], [-8.168, -2.839, 14.536], [-10.506, -1.342, 14.66], [-10.506, 4.11, 14.635], [-5.134, 1.383, 15.2], [-14.024, 1.381, 15.15], [-2.697, 1.357, 15.382], [-11.597, 1.375, 15.488], [-14.995, -1.309, 16.322], [-6.102, -1.34, 16.319], [-12.558, -1.436, 16.64], [-3.669, -1.317, 16.738], [-7.179, 1.354, 16.984], [-7.177, -4.036, 16.985], [-9.505, -0.12, 17.473], [-0.72, -0.171, 17.09], [-9.556, -2.523, 17.213], [-9.325, 2.926, 17.786], [-13.881, -1.332, 17.307], [-5.026, -1.334, 17.345], [-9.488, -1.416, 18.202], [-9.363, 4.332, 18.25], [-13.925, -0.08, 18.103], [-5.188, -0.114, 18.179], [-5.217, 2.888, 18.185], [-5.155, -2.56, 18.173], [-2.965, 1.406, 18.028], [-11.712, 1.438, 18.175], [-8.105, 4.717, 18.929], [-8.252, -1.55, 18.999], [-10.707, -1.488, 19.065], [-10.536, 4.505, 19.165], [-17.218, 3.831, 21.185], [-12.136, 0.15, 21.443], [-19.585, 3.558, 21.224], [-15.844, 1.822, 21.368], [-14.442, -0.149, 21.352], [-21.914, 3.266, 21.405], [-18.181, 1.542, 21.394], [-16.77, -0.455, 21.126], [-15.382, -2.448, 21.366], [-22.826, 0.984, 21.369], [-20.516, 1.283, 21.458], [-19.136, -0.734, 21.27], [-17.714, -2.751, 21.395], [-25.152, 0.71, 21.341], [-21.454, -1.005, 21.43], [-11.204, 2.39, 21.454], [-18.646, 5.844, 21.402], [-14.907, 4.121, 21.397], [-13.525, 2.132, 21.368], [-17.372, 5.18, 23.426], [-12.258, 1.505, 23.521], [-19.703, 4.903, 23.463], [-15.993, 3.204, 23.444], [-14.586, 1.214, 23.478], [-13.197, -0.776, 23.5], [-18.307, 2.937, 23.397], [-16.91, 0.914, 23.434], [-15.528, -1.059, 23.417], [-22.966, 2.354, 23.489], [-20.625, 2.659, 23.482], [-19.235, 0.638, 23.472], [-17.843, -1.331, 23.388], [-16.446, -3.34, 23.481], [-21.573, 0.367, 23.51], [-20.161, -1.616, 23.483], [-9.922, 1.783, 23.515], [-23.9, 0.077, 23.477], [-13.655, 3.488, 23.498], [-8.656, 1.155, 25.579], [-12.381, 2.862, 25.579], [-10.984, 0.87, 25.579], [-16.107, 4.57, 25.579], [-14.71, 2.578, 25.579], [-13.312, 0.585, 25.579], [-18.435, 4.286, 25.579], [-17.038, 2.293, 25.579], [-15.641, 0.301, 25.579], [-14.244, -1.692, 25.579], [-20.763, 4.001, 25.579], [-19.366, 2.009, 25.579], [-17.969, 0.016, 25.579], [-16.572, -1.976, 25.579], [-21.695, 1.724, 25.579], [-20.298, -0.268, 25.579], [-18.901, -2.261, 25.579], [-24.023, 1.439, 25.579], [-22.626, -0.553, 25.579], [-17.193, 3.716, 27.635], [-12.071, 0.016, 27.635], [-19.522, 3.432, 27.635], [-15.796, 1.724, 27.635], [-14.399, -0.268, 27.635], [-21.85, 3.147, 27.635], [-18.124, 1.439, 27.635], [-16.728, -0.553, 27.635], [-15.33, -2.546, 27.635], [-22.781, 0.87, 27.635], [-20.453, 1.155, 27.635], [-19.056, -0.838, 27.635], [-17.659, -2.83, 27.635], [-25.11, 0.585, 27.635], [-21.384, -1.122, 27.635], [-11.139, 2.293, 27.635], [-18.59, 5.709, 27.635], [-14.865, 4.001, 27.635], [-13.468, 2.009, 27.635]]}, "structure_relaxed_by_DFT": {"cell_angstrom": [[-8.848, 5.408, 0.0], [-8.848, -5.408, 0.0], [0.0, 0.0, 33.135]], "elements": ["O", "O", "O", "O", "Ba", "Ba", "O", "O", "O", "O", "S", "S", "S", "S", "O", "O", "O", "O", "Ba", "Ba", "O", "O", "O", "O", "O", "O", "O", "O", "Ba", "Ba", "O", "O", "O", "O", "S", "S", "S", "S", "O", "O", "O", "O", "Ba", "Ba", "O", "O", "O", "O", "O", "O", "O", "O", "Ba", "Ba", "O", "O", "O", "O", "S", "S", "S", "S", "O", "O", "O", "O", "Ba", "Ba", "O", "O", "O", "O", "O", "O", "O", "O", "Ba", "Ba", "O", "O", "O", "O", "S", "S", "S", "S", "O", "O", "O", "O", "Ba", "Ba", "O", "O", "O", "O", "Cu", "Cu", "Cu", "Cu", "Cu", "Cu", "Cu", "Cu", "Cu", "Cu", "Cu", "Cu", "Cu", "Cu", "Cu", "Cu", "Cu", "Cu", "Cu", "Cu", "Cu", "Cu", "Cu", "Cu", "Cu", "Cu", "Cu", "Cu", "Cu", "Cu", "Cu", "Cu", "Cu", "Cu", "Cu", "Cu", "Cu", "Cu", "Cu", "Cu", "Cu", "Cu", "Cu", "Cu", "Cu", "Cu", "Cu", "Cu", "Cu", "Cu", "Cu", "Cu", "Cu", "Cu", "Cu", "Cu", "Cu", "Cu", "Cu", "Cu", "Cu", "Cu", "Cu", "Cu", "Cu", "Cu", "Cu", "Cu", "Cu", "Cu", "Cu", "Cu", "Cu", "Cu", "Cu", "Cu"], "positions_angstrom": [[-7.122, 1.111, 5.5], [-7.122, -4.297, 5.5], [-9.556, -4.53, 5.826], [-9.556, 0.878, 5.826], [-14.875, -1.533, 6.414], [-6.027, -1.533, 6.414], [-3.839, 0.068, 6.521], [-12.686, 0.068, 6.521], [-12.533, -2.902, 6.386], [-12.533, 2.506, 6.386], [-8.257, 1.113, 6.445], [-8.257, -4.295, 6.445], [-3.863, 1.338, 7.285], [-12.711, 1.338, 7.285], [-8.02, 0.027, 7.463], [-16.868, 0.027, 7.463], [-8.248, 2.423, 7.187], [-8.248, -2.985, 7.187], [-10.506, -1.332, 7.543], [-10.506, 4.076, 7.543], [-5.173, 1.474, 7.966], [-14.021, 1.474, 7.966], [-2.744, 1.321, 8.265], [-11.592, 1.321, 8.265], [-14.942, -1.347, 9.077], [-6.094, -1.347, 9.077], [-12.517, -1.388, 9.445], [-3.669, -1.388, 9.445], [-7.23, 1.331, 9.808], [-7.23, -4.077, 9.808], [-9.586, -0.136, 10.01], [-0.738, -0.136, 10.01], [-9.555, -2.539, 10.0], [-9.555, 2.868, 10.0], [-13.844, -1.364, 10.074], [-4.996, -1.364, 10.074], [-9.422, -1.339, 10.877], [-9.422, 4.069, 10.877], [-13.977, -0.153, 10.929], [-5.129, -0.153, 10.929], [-5.162, 2.846, 10.94], [-5.162, -2.562, 10.94], [-2.798, 1.37, 11.076], [-11.646, 1.37, 11.076], [-8.092, 4.083, 11.498], [-8.092, -1.325, 11.498], [-10.514, -1.352, 11.875], [-10.514, 4.056, 11.875], [-7.19, 1.364, 12.64], [-7.18, -4.036, 12.622], [-9.607, -4.059, 12.972], [-9.615, 1.349, 12.99], [-14.916, -1.346, 13.401], [-6.073, -1.35, 13.405], [-3.743, 0.162, 13.545], [-12.575, 0.165, 13.563], [-12.575, -2.837, 13.54], [-12.564, 2.574, 13.556], [-8.292, 1.359, 13.626], [-8.283, -4.05, 13.608], [-3.862, 1.369, 14.408], [-12.701, 1.372, 14.424], [-8.145, 0.161, 14.504], [-16.982, 0.154, 14.475], [-8.16, 2.564, 14.499], [-8.154, -2.849, 14.484], [-10.49, -1.338, 14.664], [-10.495, 4.082, 14.654], [-5.17, 1.378, 15.077], [-14.012, 1.384, 15.085], [-2.737, 1.362, 15.372], [-11.579, 1.37, 15.398], [-14.99, -1.321, 16.2], [-6.152, -1.333, 16.22], [-12.556, -1.385, 16.501], [-3.714, -1.352, 16.554], [-7.207, 1.378, 16.964], [-7.208, -4.051, 16.971], [-9.575, -0.115, 17.207], [-0.791, -0.073, 17.015], [-9.578, -2.532, 17.123], [-9.519, 2.927, 17.245], [-13.87, -1.329, 17.18], [-5.043, -1.333, 17.211], [-9.49, -1.354, 18.037], [-9.421, 4.222, 17.988], [-13.946, -0.091, 17.991], [-5.157, -0.103, 18.033], [-5.17, 2.879, 18.041], [-5.17, -2.544, 18.057], [-2.916, 1.4, 18.066], [-11.726, 1.434, 18.096], [-8.102, 4.373, 18.605], [-8.22, -1.391, 18.771], [-10.679, -1.386, 18.936], [-10.537, 4.268, 18.978], [-17.222, 3.824, 21.189], [-12.127, 0.139, 21.36], [-19.571, 3.546, 21.195], [-15.84, 1.818, 21.296], [-14.439, -0.16, 21.262], [-21.903, 3.256, 21.317], [-18.17, 1.534, 21.294], [-16.768, -0.452, 21.228], [-15.375, -2.45, 21.278], [-22.822, 0.978, 21.285], [-20.503, 1.27, 21.376], [-19.115, -0.738, 21.185], [-17.702, -2.749, 21.303], [-25.147, 0.697, 21.287], [-21.442, -1.01, 21.34], [-11.192, 2.386, 21.371], [-18.636, 5.834, 21.321], [-14.902, 4.108, 21.295], [-13.516, 2.119, 21.304], [-17.371, 5.183, 23.379], [-12.255, 1.498, 23.448], [-19.7, 4.902, 23.396], [-15.981, 3.201, 23.38], [-14.582, 1.206, 23.404], [-13.191, -0.781, 23.416], [-18.304, 2.924, 23.349], [-16.908, 0.918, 23.394], [-15.516, -1.069, 23.374], [-22.962, 2.348, 23.41], [-20.626, 2.649, 23.412], [-19.232, 0.63, 23.398], [-17.843, -1.349, 23.352], [-16.44, -3.345, 23.41], [-21.57, 0.361, 23.433], [-20.163, -1.624, 23.403], [-9.919, 1.779, 23.435], [-23.895, 0.071, 23.399], [-13.652, 3.485, 23.418], [-8.664, 1.156, 25.507], [-12.389, 2.864, 25.507], [-10.992, 0.872, 25.507], [-16.115, 4.572, 25.507], [-14.718, 2.58, 25.507], [-13.321, 0.587, 25.507], [-18.443, 4.287, 25.507], [-17.046, 2.295, 25.507], [-15.649, 0.303, 25.507], [-14.252, -1.69, 25.507], [-20.772, 4.003, 25.507], [-19.374, 2.01, 25.507], [-17.978, 0.018, 25.507], [-16.58, -1.974, 25.507], [-21.703, 1.726, 25.507], [-20.306, -0.267, 25.507], [-18.909, -2.259, 25.507], [-24.031, 1.441, 25.507], [-22.634, -0.551, 25.507], [-17.201, 3.718, 27.563], [-12.079, 0.018, 27.563], [-19.53, 3.434, 27.563], [-15.804, 1.726, 27.563], [-14.407, -0.267, 27.563], [-21.858, 3.149, 27.563], [-18.133, 1.441, 27.563], [-16.736, -0.551, 27.563], [-15.339, -2.544, 27.563], [-22.789, 0.872, 27.563], [-20.461, 1.156, 27.563], [-19.064, -0.836, 27.563], [-17.667, -2.828, 27.563], [-25.118, 0.587, 27.563], [-21.392, -1.12, 27.563], [-11.148, 2.295, 27.563], [-18.598, 5.71, 27.563], [-14.873, 4.003, 27.563], [-13.476, 2.01, 27.563]]}, "run_times": ["search of a film's placings with PET-MAD (172 atoms): 279 s on 16 vCPUs (AMD EPYC).", "r²SCAN+rVV10 relaxation of a slab, 5 runs (76 to 172 atoms): 72 to 2,348 s each on 16 vCPUs (AMD EPYC).", "r²SCAN+rVV10 levels of a slab (172 atoms): 249 s on 16 vCPUs (Intel Xeon)."]}